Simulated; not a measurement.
{"formula": "Ba2LaIrO6", "space_group": "C2/m", "property": "orbital make-up of the electronic states", "method": {"name": "r²SCAN, with Löwdin's projections of the states", "program": "our DFT code", "known_error": "In our tests on 61 crystals, our DFT code and VASP agreed within 0.05 eV on a centre and 1 point on a share nine times in ten, but another choice of orbitals often changes a share by 10 to 60% of itself, and typically moves a centre by 0.1 eV, or by 0.3 for an early metal's d and 0.7 for a metal's p."}, "notes": ["Our DFT code projects the states on free atoms' orbitals, made orthogonal by Löwdin's method, and our own script averages over energy, so counts and shares are approximate.", "A shell's centre is the mean energy of the middle 80% of its filled states, over all its element's atoms, and its marks are the means around their 10% and 90% points. Its count includes its share of the bonds, so a formally empty shell has one too.", "What a shell has below the lowest energy that is counted, as in the 2s bands of N, O and F, is left out, so its count can be short.", "Energies are from the Fermi level, and states are counted down to −12 eV, or −17 for Ba 5p. A shell may have gaps between its marks, so its centre is a mean and needn't be a level. Weight in a distant band can pull a mark far out, and the centre too.", "Densities of states are of both spins, and are converged to about 5%, except beside narrow peaks and in dips. Those at the Fermi level are averaged over about 0.1 eV, so beside a steep edge they take in its tail.", "The rest of the states lies in shells that aren't named, such as most elements' outer s, or in no orbital, as between the atoms. Most metals' empty p shells aren't projected on, so their neighbours' counts and shares take in part of that weight.", "The empty d shell of Ba is projected on for the shares, and not for the counts.", "The d shells of Ba and La are wide enough to take in part of the neighbours' states, so their weight in the filled states and at the Fermi level can be too high.", "The f shell of La is empty in the free atom, so its count is mixed in from other states, and its weight in the filled states and at the Fermi level depends much on the projection.", "These states are calculated without spin–orbit coupling, which would split Ba 5p and Ir 5d.", "The remaining notes are on the crystal's structure and ground state.", "Without a U, r²SCAN can turn an insulating oxide or halide with moments into a metal.", "The magnetic orders were compared without spin–orbit coupling, which is strong on Ir, and can change which is lowest.", "r²SCAN can give a metal moments that are too large, or that the real one lacks, and can choose the wrong order."], "caution": "The crystal's structure or ground state is in some doubt; see the notes after the results.", "structure": {"cell": {"a": 10.47, "b": 6.033, "c": 6.108, "beta": 125.31}, "sites": [["Ba", "4i", 0.2475, 0, 0.745], ["La", "2a", 0, 0, 0], ["Ir", "2d", 0, 0.5, 0.5], ["O", "4i", 0.2732, 0, 0.2273], ["O", "8j", 0.0241, 0.2702, 0.2977]], "relaxed_in": "r²SCAN", "starting_structure": "a calculated one from the Materials Project"}, "values": {"filled_shells": {"Ba 5p": {"electrons_per_atom": 5.9, "centre_eV": -12.6, "lower_mark_eV": -12.8, "upper_mark_eV": -12.2}, "La 5d": {"electrons_per_atom": 1.4, "centre_eV": -3.8, "lower_mark_eV": -6.5, "upper_mark_eV": -1.4}, "La 4f": {"electrons_per_atom": 0.3, "centre_eV": -2.98, "lower_mark_eV": -5.3, "upper_mark_eV": -1.2}, "Ir 5d": {"electrons_per_atom": 6.3, "centre_eV": -4.61, "lower_mark_eV": -6.6, "upper_mark_eV": -0.5}, "O 2p": {"electrons_per_atom": 4.9, "centre_eV": -3.47, "lower_mark_eV": -6.1, "upper_mark_eV": -1.8}}, "states_at_the_fermi_level_per_eV_per_atom": 0.34, "mean_states_per_eV_per_atom_in_ranges_from_the_fermi_level": {"−1.5 to 0 eV": 0.26, "−0.3 to 0 eV": 0.25, "0 to 0.3 eV": 0.46, "0 to 1.5 eV": 0.13}, "shares_at_the_fermi_level_percent": {"Ir 5d": 55, "O 2p": 33, "Ba 5d": 4, "La 5d": 4, "La 4f": 1, "the rest": 3}, "states_at_the_fermi_level_per_eV_per_atom_of_its_element": {"Ba 5d": 0.07, "La 5d": 0.13, "La 4f": 0.046, "Ir 5d": 1.89, "O 2p": 0.19}}, "ground_state": {"method": "r²SCAN", "program": "our DFT code", "energy_above_hull_meV_per_atom": 0, "magnetic_order": "ferromagnetic"}, "notes_on_the_results": {"notes": ["Within 1.5 eV of the Fermi level the density of states, per eV and atom and averaged over about 0.1 eV, is highest (0.56) at −0.85 eV. It stays above half of that from −1.13 to −0.63 eV. Within 1.5 eV of the Fermi level it is lowest (0.000) at the upper end of that range.", "The remaining notes are on the crystal's structure and ground state.", "Spin–orbit coupling takes the ground state's density of states at the Fermi level from 0.34 to 0.20 per eV per atom.", "By the formula's charges, its Ir has four 5d electrons, and in an octahedron spin–orbit coupling usually leaves such an ion with no moment (J = 0). So the real crystal may well have no moments on Ir, and no order of them. In our tests K₂OsBr₆ and Ba₂YIrO₆ kept their moments even with the coupling, though both are really non-magnetic (Warzanowski et al., doi:10.1103/PhysRevB.108.125120, 2023; and Hammerath et al., arXiv:1707.06027, 2017)."]}, "run_times": {"this_property": ["Our DFT code, r²SCAN single point with density of states, 2 runs (10 atoms, 7×7×7 k-mesh, 13×13×13 k-mesh for the density of states, spin-polarised): 61 s to 1.7 min each on 16 vCPUs (AMD EPYC).", "Of these, the runs added for the analysis of the shells used 16 vCPU-minutes.", "Of these, the runs added for the analysis of the Fermi level used 27 vCPU-minutes."]}}